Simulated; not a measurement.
{"formula": "SrCaP2", "space_group": "P-62m", "property": "point defect", "of": {"defect": "N on P's site", "site": ["P", "4h", "1/3", "2/3", 0.3093]}, "method": {"name": "HSE06 supercell at one k-point, with the atoms held where r²SCAN+rVV10 left them after a search in PBEsol, and corrected for its size", "program": "VASP 6.6.1, with our DFT code for the band gap and the permittivities, and pydefect 0.10.1 for the correction"}, "notes": ["Charges from +2 to −2 were calculated, in a supercell of 48 atoms whose images lie 9.8 Å apart. There, at one mean-value k-point, away from Γ, VASP relaxed 21 defect structures with PBEsol, and then, with r²SCAN+rVV10, the best at each charge that the defect held. A relaxation stops, often at its first step in the second functional, once it is predicted to gain under 4 meV more in the first or 8 meV in the second, and that gain is counted. One that runs out of steps may have up to 50 meV left. The size correction (after Kumagai and Oba) uses a static permittivity of 9.7 to 14.4 by axis. Of two sites it is on the one that is lowest at a charge of 0, by 0.25 eV in PBEsol. Its other charges were started only there, and on another site its levels may differ."], "caution": "Some of these results are doubtful; see the notes after them.", "structure": {"cell": {"a": 7.794, "c": 5.924}, "sites": [["Sr", "3f", 0.3618, 0, 0], ["Ca", "3g", 0.6927, 0, 0.5], ["P", "2e", 0, 0, 0.194], ["P", "4h", "1/3", "2/3", 0.3093]], "relaxed_in": "r²SCAN+rVV10", "starting_structure": "a calculated one, made by putting other elements into a structure from the Materials Project or the Crystallography Open Database and relaxing it with the learned potential PET-OMat"}, "values": {"host_band_gap_eV": 1.14, "stable_charges": null, "transition_levels": [{"charges": "+1/0", "above_valence_band_eV": 0.27, "below_conduction_band_eV": 0.86}, {"charges": "0/-2", "above_valence_band_eV": null, "below_conduction_band_eV": null}]}, "ground_state": {"method": "r²SCAN+rVV10", "program": "our DFT code", "energy_above_hull_meV_per_atom": 0, "magnetic_order": "none"}, "notes_on_the_results": {"notes": ["VASP then ran HSE06 on five of the defect's structures and on the perfect cell, with the atoms held. Those are the states that were stable in r²SCAN or might become so, and the hybrid hasn't tested any other charge. The valence-band top is the perfect cell's highest level, moved by r²SCAN's step from its k-point to the true top, and the gap of 1.1 eV is HSE06's by our DFT code.", "The study in r²SCAN has these doubts. At a charge of −1, but for the move of the conduction-band bottom to HSE06's, electrons are bound hardly more deeply than in the perfect crystal, if at all, and may lie on the host. So that charge isn't counted. Whether a charge more negative than 0 is stable isn't known, since that turns on an energy that this method can't give. The hybrid ran only on its structures, so a level beside a charge of −1 isn't settled here either.", "As the Fermi level rises through the gap, the defect's charge seems to go from +1 to 0, then −2. (+1/0) lies 0.27 eV above the valence-band top and 0.86 eV below the conduction-band bottom. (0/−2) isn't settled, and came out 1.02 eV above the valence-band top and 0.12 eV below the conduction-band bottom. It takes more than one electron at once, but there the charge −1 lies 0.03 eV higher, so near that a negative U isn't shown.", "Counting from the valence-band top, the study from r²SCAN+rVV10's energies, in the same gap, has (+1/0) at 0.29 eV; (0/−1) at 0.92 eV; (−1/−2) at 0.93 eV. Not all of that study's levels are settled.", "At a charge of 0, it has 1 P at 1.66 Å, where P had 1 P at 2.26 Å (of which 1 P is now 4.90 Å away), and lies 3.2 Å off the site. At a charge of +1, with one unpaired electron and 68% of the atoms' spin on one N and one P, it has 1 P at 1.62 Å, where P had 1 P at 2.26 Å (of which 1 P is now 4.87 Å away), and lies 3.2 Å off the site. At a charge of −2, it has 1 P at 1.68 Å, where P had 1 P at 2.26 Å (of which 1 P is now 4.96 Å away), and lies 3.1 Å off the site.", "That near the conduction-band bottom, and at so high a charge, (0/−2) may not lie in the gap at all, given the error of the correction for the cell's size.", "At a charge of 0, +1 and −2 it has moved so far that it is really an interstitial beside a vacancy. An electron that might trap itself beside it wasn't sought. Only the nearest neighbours are listed, so longer bonds may be left out.", "The remaining notes are on the crystal's structure and ground state.", "At its size, the gap in r²SCAN+rVV10 is typically 20 to 40% too narrow, by our tests, and can be under half the real one."], "on_the_method": {"known_error": "This sort of defect wasn't checked systematically, but donors' levels deeper than 0.1 eV were 0.3 eV from measured ones on average, and anion vacancies' 0.5 eV."}}, "run_times": {"this_property": ["Our DFT code, r²SCAN single point, 2 runs (12 atoms): 8 s (36 k-points) and 18 s (175 k-points) on 4 vCPUs (AMD EPYC).", "Our DFT code, r²SCAN single point with band energies (12 atoms, 96 k-points, bands at 65 k-points): 12 s on 16 vCPUs (AMD EPYC).", "Our DFT code, r²SCAN single point with band energies, 2 runs (12 atoms, 96 k-points): 12 s (bands at 6 k-points) and 19 s (bands at 22 k-points) on 4 vCPUs (AMD EPYC).", "Our DFT code, HSE06 single point with band energies (12 atoms, 80 k-points, bands at 6 k-points): 1.9 min on 16 vCPUs (Intel Xeon).", "Our DFT code, r²SCAN single point with band energies (12 atoms, 80 k-points, bands at 4 k-points): 12 s on 4 vCPUs (Intel Xeon).", "Our DFT code, r²SCAN DFPT Γ-point phonons, permittivity and Born charges with their ground state (12 atoms, 96 k-points, further k-points of its own for the field's response): 1.7 min on 16 vCPUs (Intel Xeon).", "pydefect, finite-size charge corrections, 39 runs: 2 to 6 s each on 4 vCPUs (AMD EPYC), summing to 1.8 min.", "Its runs, timed or not, include those on the perfect crystal, and the semilocal search for the defect's structures."]}}